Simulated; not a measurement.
{"formula": "AgCuCdGeSe4", "space_group": "I-4", "property": "self-trapping of a carrier as a small polaron", "of": {"carrier": "hole"}, "method": {"name": "r²SCAN+rVV10 supercell at one k-point, searched from several distortions in PBEsol, with the carrier's self-interaction avoided by taking its energy from an orbital of the distorted, neutral cell and its forces from a run with a twentieth of it", "program": "VASP 6.6.1, with our DFT code for the permittivities", "known_error": "In 34 cases in oxides and halides, of which only three were free holes, it agreed with measurement on whether a carrier traps itself."}, "notes": ["A starting distortion around a single atom was calculated for Se and Cu, and for no other element.", "Only a few of the crystal's bonds and sites were distorted, so a trap elsewhere isn't ruled out.", "The remaining notes are on the crystal's structure and ground state.", "r²SCAN+rVV10 puts Cu's and Ag's filled d levels too high, so such a compound's gap is typically 0.6 to 1.1 eV too narrow, and can close."], "structure": {"cell": {"a": 5.863, "c": 11.303}, "sites": [["Ag", "2a", 0, 0, 0], ["Cu", "2b", 0, 0, 0.5], ["Cd", "2c", 0, 0.5, 0.25], ["Ge", "2d", 0, 0.5, 0.75], ["Se", "8g", 0.2134, 0.2544, 0.6222]], "relaxed_in": "r²SCAN+rVV10", "starting_structure": "a calculated one from the Open Quantum Materials Database"}, "values": {"trapping_energy_eV": 0.0}, "ground_state": {"method": "r²SCAN+rVV10", "program": "our DFT code", "energy_above_hull_meV_per_atom": 13, "magnetic_order": "none"}, "notes_on_the_results": {"notes": ["The supercell has 48 atoms, and its images lie 10.9 Å apart. In that cell, at one mean-value k-point, away from Γ, VASP relaxed four starting distortions with PBEsol, in which none bound the hole, and then the likeliest of them with r²SCAN+rVV10. In r²SCAN+rVV10, at that k-point, the undistorted cell's highest filled orbital is 43% on Se, 41% on Cu and 13% on Ag, counting only what lies within spheres about the atoms.", "No self-trapped hole was found. From the likeliest starting structure it spread too far to count as localised in both functionals, even when the forces that it exerts on the atoms were artificially increased. So the trapping energy is given as 0. A large polaron, wider than the cell, isn't ruled out."]}, "run_times": {"this_property": ["Our DFT code, r²SCAN single point, 2 runs (8 atoms): 11 s (4×4×4 k-mesh) and 22 s (200 k-points) on 4 vCPUs (AMD EPYC).", "Our DFT code, r²SCAN single point with band energies, 2 runs (8 atoms, 128 k-points): 16 s (bands at 3 k-points) and 35 s (bands at 97 k-points) on 4 vCPUs (AMD EPYC).", "Our DFT code, r²SCAN DFPT permittivity and Born charges with their ground state (8 atoms, 4×4×4 k-mesh): 3.6 min on 16 vCPUs (AMD EPYC).", "Our DFT code, r²SCAN DFPT Γ-point phonons with their ground state (8 atoms, 4×4×4 k-mesh): 11 min on 16 vCPUs (AMD EPYC)."]}}